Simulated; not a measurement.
{"formula": "Hf2NiRuSb2", "space_group": "I-42d", "property": "Bader charges", "method": {"name": "r²SCAN, with Bader's analysis of the density", "program": "our DFT code", "known_error": "In our tests on over 100 crystals, our DFT code's and VASP's mean charges of an element differed by 0.01 e in the median, and by about 0.3 e at most, in perchlorates, where our DFT code's match a calculation with all the electrons."}, "notes": ["A Bader charge is not an oxidation state: in a salt it's usually smaller, and in an alloy it also counts how the atoms share the space.", "Our own script averages the atoms' charges, and gives any maximum of the density on a bond between two like atoms of a non-metal or metalloid to those atoms.", "The values leave out spin–orbit coupling."], "caution": "The crystal's structure or ground state is in some doubt; see the notes after the results.", "structure": {"cell": {"a": 6.184, "c": 12.343}, "sites": [["Hf", "8d", 0.2479, 0.25, 0.125], ["Ni", "4a", 0, 0, 0], ["Ru", "4b", 0, 0, 0.5], ["Sb", "8d", 0.7551, 0.25, 0.125]], "relaxed_in": "r²SCAN", "starting_structure": "a calculated one from the Open Quantum Materials Database"}, "values": {"mean_charges_e": {"Hf": 1.61, "Ni": -0.94, "Ru": -1.36, "Sb": -0.46}, "mean_basin_volumes_Å3": {"Hf": 14.9, "Ni": 16.3, "Ru": 21.3, "Sb": 25.3}}, "ground_state": {"method": "r²SCAN", "program": "our DFT code", "energy_above_hull_meV_per_atom": 0, "magnetic_order": "none"}, "notes_on_the_results": {"notes": ["The remaining notes are on the crystal's structure and ground state.", "Without spin–orbit coupling, a narrow gap in r²SCAN of a compound of Sb, Te, Hg or Tl can be too wide as well as too narrow."]}, "run_times": {"this_property": ["Our DFT code, r²SCAN single point with Bader charges (12 atoms, 144 k-points): 85 s on 4 vCPUs (AMD EPYC)."]}}